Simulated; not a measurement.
{"formula": "SnP2O3Cl8", "space_group": "P-1", "property": "spin–orbit splittings at the band edges", "method": {"name": "r²SCAN with spin–orbit coupling", "program": "dft", "known_error": "In our tests on 11 semiconductors with no atom heavier than tellurium, r²SCAN's split-off energies were typically 5% under the measured ones (in Carrier and Wei, arXiv:cond-mat/0403409), while its gaps are usually too narrow, and its spin splittings have had only one test against measurement (Sakano et al., arXiv:1205.3005)."}, "notes": ["The bands, and so the gap, were made self-consistent with spin–orbit coupling, with no atom moved.", "The crystal has an inversion, which with time reversal keeps every level twofold, so no band's spins are split.", "Coordinates of k are in the reciprocal axes of the conventional cell.", "The remaining notes are on the crystal's structure and ground state.", "In a crystal of molecules, the gap in r²SCAN+rVV10 was typically 35 to 45% narrower than by G₀W₀ in our tests."], "values": {"r²SCAN_gap_without_the_coupling_eV": 3.82, "r²SCAN_gap_with_the_coupling_eV": 3.82, "valence_top_at": "zone-boundary point k = (0.5, 0.5, 0)", "conduction_bottom_at": "Γ", "valence_spin_splitting_meV": 0, "valence_spin_splitting_coefficient_α_eV_Å": 0, "conduction_spin_splitting_meV": 0, "conduction_spin_splitting_coefficient_α_eV_Å": 0}, "structure": {"cell": {"a": 8.445, "b": 8.791, "c": 10.476, "alpha": 69.91, "beta": 71.09, "gamma": 65.12}, "sites": [["Sn", "2i", 0.094, 0.2085, 0.2598], ["P", "2i", 0.2148, 0.7865, 0.4349], ["P", "2i", 0.2256, 0.8065, 0.8731], ["O", "2i", 0.0527, 0.8096, 0.8639], ["O", "2i", 0.1393, 0.8034, 0.5824], ["O", "2i", 0.1459, 0.9378, 0.3201], ["Cl", "2i", 0.0423, 0.4883, 0.7987], ["Cl", "2i", 0.1826, 0.5865, 0.4113], ["Cl", "2i", 0.2189, 0.7965, 0.0651], ["Cl", "2i", 0.2528, 0.1777, 0.4222], ["Cl", "2i", 0.2777, 0.0156, 0.7573], ["Cl", "2i", 0.3359, 0.1735, 0.0687], ["Cl", "2i", 0.4293, 0.6065, 0.8194], ["Cl", "2i", 0.4794, 0.7194, 0.4018]], "relaxed_in": "r²SCAN+rVV10", "starting_structure": "a measured one from the Crystallography Open Database"}, "ground_state": {"method": "r²SCAN+rVV10", "program": "dft", "energy_above_hull_meV_per_atom": 0, "magnetic_order": "none"}, "notes_on_the_results": {"notes": ["Without the coupling, neither edge is a threefold level that lies clear of the other bands, so no split-off energy is given."]}, "run_times": {"this_property": ["r²SCAN single point, 2 runs (28 atoms): 11 s (60 k-points) and 13 s (18 k-points) on 16 vCPUs (AMD EPYC).", "r²SCAN single point with band energies, 2 runs (28 atoms, 18 k-points): 9 s (bands at 14 k-points) and 24 s (bands at 95 k-points) on 16 vCPUs (AMD EPYC).", "r²SCAN+SOC single point with band energies (28 atoms, 18 k-points, with a search for the band edges): 19 min on 16 vCPUs (AMD EPYC).", "Together these used 5.3 vCPU-hours."]}}